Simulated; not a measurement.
{"material": "amorphous Si₃N₄", "defect": "Mg in place of Si", "method": "These results are calculated by density functional theory, in the hybrid HSE06 unless a key names another functional. The film is modelled by 6 periodic cells, with no surface, which were chosen from 32 for a low energy, a wide gap and few dangling bonds. First learned NEP potentials quenched them from the melt at about 20 K/ps and a chosen density, with springs against gas molecules, and the learned PET-MAD-S 1.6 annealed those. r²SCAN then aged each by keeping whichever of over 100 local disturbances lowered it, and r²SCAN+rVV10 relaxed it to zero stress. Plain r²SCAN then relaxed its atoms once more. Each site is a random Si atom of a cell. The film only relaxes about the defect, and isn't melted or annealed with it, so an impurity that was there during growth may be bonded otherwise. Our plane-wave PAW DFT code relaxed each charge at fixed volume and spin, first in r²SCAN (500 eV) from distorted starts and from the neighbouring charges' structures, and then in HSE06 (450 eV) from the best of those, at Γ. Spin–orbit coupling and zero-point motion are left out. Charged cells have Kumagai and Oba's correction, and vertical levels that of Gake et al., both in our own code, with the film's dielectric constants from perturbation theory in r²SCAN, at Γ in one to three of its cells.", "known_error": "In our tests, mostly on vacancies, H and main-group guests in oxides and nitrides, a site's thermodynamic level in HSE06 moved by 0.05 eV in VASP at the same structures (root mean square), by 0.2 in a cell four times as large, and by 0.2 with 60% more starts, which moved a mean of six sites by 0.1. Most hardly moved, and a few by 1 eV or more. Those starts moved HSE06's vertical levels by 0.4 eV, and formation energies in both HSE06 and r²SCAN by 0.2, apart from two sites in Si₃N₄. Where we compared them, HSE06's gaps of such cells lay from about 1.5 eV under measured ones (SiO₂ and AlN) to about 1 over (Nb₂O₅), so whether a level near an edge is in a real film's gap isn't settled.", "check_against_measurements": "We found no measured level of an identified defect in an amorphous nitride. In HSE06, eleven vertical levels in amorphous oxides were 0.9 eV from measured absorption, photoemission and detrapping energies (root mean square), which misses our bar of 0.6, though an absorption also has the attraction that these leave out. The error in a change was 1.2 eV, against 2.1 for predicting none. HSE06's thermodynamic levels in two silicate glasses failed against redox potentials in melts: under 80% of pairs were in order, and changes were worse than predicting none. A melt compensates each charge and these cells don't, and the errors follow the defect's charge, by about 1 eV for each unit.", "definitions": "A level is the Fermi level at which two relaxed charges are equal in energy, whatever barrier lies between them. A vertical level keeps the atoms of its first charge, and has no attraction between electron and hole. Each method's edges are its own highest filled and lowest empty levels of the same cell with nothing added. They can be tail states, and they and the film's own traps can lie on the miscoordinated atoms that a fast quench leaves. U is the level at which a charge gains an electron less that at which it loses one. It is given only at sites where every carrier is on or beside the defect, and the spin on the Mg changes in both steps with no bond between anions made or broken, so its mean needn't be the difference of the mean levels. A carrier counts as spread if under about half of it lies in a sphere of 15 atoms' volume. So small a cell can't hold a shallow, hydrogen-like state. A state with no unpaired electron is spin-restricted. Each method has its own state of each charge, which is the lowest that it found, except that one with a spread carrier has to be 0.7 eV lower to count, and one with a carrier trapped elsewhere 0.5 eV. Charges that weren't tried can be lower, as the film itself can trap further carriers. A bond is any contact within 0.45 Å of the covalent radii's sum that no third atom bridges at over 80°. Formation energies have the Fermi level at the method's own valence edge, and exchange atoms with hcp Mg and Si. They leave out what the glass itself gained, where undoing the defect shows a gain. If the Mg held all the change, its formal valence would be the charge plus 4. An atom's spin or share is that in its Voronoi cell.", "charges_tried": ["0", "−1", "−2"], "site": "1 of 6", "place_angstrom": [0.2, 1.76, 3.68], "bonds_of_the_Si_that_was_there_in_r2scan": "N at 1.74, N at 1.76, N at 1.78, N at 1.86 Å", "the_host_cells_atoms_by_number_of_bonds_in_r2scan": {"N": {"2": 2, "3": 59, "4": 3}, "Si": {"4": 47, "5": 1}}, "structure_before_relaxing_made_from_the_r2scan_host": {"lattice_angstrom": [[10.575, -0.064, 0.261], [-0.064, 10.598, 0.263], [0.263, 0.264, 11.013]], "positions_angstrom": {"N1": [5.86, 10.84, 11.1], "N2": [1.04, 10.21, 10.11], "N3": [1.37, 6.85, 0.72], "N4": [6.43, 2.37, 1.78], "N5": [6.8, 9.66, 8.43], "N6": [8.39, 6.2, 10.45], "N7": [9.11, 1.7, 3.11], "N8": [3.41, 5.21, 10.64], "N9": [2.42, 2.71, 6.55], "N10": [6.67, 8.37, 11.04], "N11": [2.14, 8.82, 8.37], "N12": [4.31, 4.57, 7.54], "N13": [10.57, 7.93, 3.21], "N14": [2.46, 6.14, 8.75], "N15": [5.8, 4.85, 0.33], "N16": [7.61, 4.13, 3.67], "N17": [10.26, 10.36, 1.89], "N18": [6.0, 1.8, 7.98], "N19": [4.03, 0.7, 6.29], "N20": [7.78, 2.88, 6.27], "N21": [1.61, 2.52, 3.01], "N22": [7.38, 2.46, 10.07], "N23": [0.66, 5.0, 5.82], "N24": [8.38, 9.47, 3.97], "N25": [6.26, 0.21, 5.34], "N26": [8.85, 6.24, 7.53], "N27": [10.48, 2.3, 5.57], "N28": [8.78, 1.52, 8.12], "N29": [8.35, 6.68, 4.36], "N30": [3.2, 0.76, 8.81], "N31": [2.04, 1.33, 0.42], "N32": [7.31, 10.53, 1.84], "N33": [10.16, 8.44, 5.83], "N34": [1.06, 0.19, 6.83], "N35": [1.49, 5.61, 3.24], "N36": [4.04, 6.52, 1.69], "N37": [0.43, 5.0, 10.42], "N38": [5.37, 7.15, 4.33], "N39": [10.44, 2.09, 10.45], "N40": [3.53, 3.65, 1.97], "N41": [6.86, 6.54, 2.11], "N42": [10.54, 3.8, 8.13], "N43": [7.3, 8.27, 6.18], "N44": [0.49, 6.99, 7.58], "N45": [6.46, 5.39, 5.93], "N46": [9.54, 5.72, 2.01], "N47": [3.12, 4.54, 4.73], "N48": [3.68, 8.89, 10.78], "N49": [2.29, 3.32, 9.22], "N50": [8.63, 10.54, 10.34], "N51": [7.07, 4.43, 8.45], "N52": [9.64, 9.11, 8.41], "N53": [4.94, 8.86, 2.1], "N54": [4.69, 2.59, 10.42], "N55": [8.99, 0.14, 5.95], "N56": [4.15, 0.78, 2.23], "N57": [5.3, 2.98, 5.49], "N58": [2.66, 7.0, 5.89], "N59": [3.76, 9.32, 4.57], "N60": [6.28, 6.78, 8.38], "N61": [2.3, 9.06, 2.24], "N62": [4.75, 8.52, 6.75], "N63": [8.3, 3.71, 0.99], "N64": [0.56, 10.64, 4.13], "Si65": [5.8, 1.62, 9.67], "Si66": [0.72, 9.53, 2.73], "Si67": [7.63, 9.87, 5.49], "Si68": [2.42, 4.09, 3.21], "Si69": [3.72, 9.75, 2.94], "Si70": [4.95, 8.96, 0.35], "Si71": [2.12, 7.3, 7.59], "Si72": [2.7, 9.78, 9.67], "Si73": [0.77, 0.85, 11.01], "Si74": [4.17, 4.9, 0.93], "Si75": [7.39, 2.81, 8.03], "Si76": [10.58, 10.13, 5.98], "Si77": [6.89, 6.89, 5.23], "Si78": [8.92, 1.62, 9.87], "Si79": [9.34, 8.07, 4.35], "Si80": [0.84, 3.38, 6.35], "Si81": [9.26, 5.02, 0.46], "Si82": [5.87, 5.29, 7.54], "Si83": [10.4, 5.42, 7.49], "Si84": [5.35, 7.23, 2.63], "Si85": [7.79, 5.95, 8.82], "Si86": [7.97, 2.89, 2.5], "Si87": [0.63, 3.56, 9.45], "Si88": [6.81, 3.87, 5.22], "Si89": [6.26, 8.34, 7.6], "Si90": [1.91, 5.74, 4.95], "Si91": [9.7, 7.76, 7.34], "Si92": [5.56, 1.5, 6.33], "Si93": [8.32, 10.19, 8.65], "Si94": [6.71, 3.36, 0.37], "Si95": [8.81, 0.06, 2.5], "Si96": [3.34, 4.7, 8.97], "Si97": [7.46, 9.94, 11.36], "Si98": [8.1, 5.7, 3.0], "Si99": [3.16, 2.06, 9.98], "Si100": [0.45, 6.52, 2.19], "Si101": [6.74, 6.39, 0.4], "Si102": [1.89, 6.0, 10.43], "Si103": [9.05, 1.78, 6.37], "Si104": [2.88, 2.01, 1.82], "Si105": [3.81, 3.69, 6.05], "Si106": [4.66, 10.0, 5.84], "Si107": [2.61, 1.06, 7.12], "Si108": [0.65, 9.73, 8.48], "Si109": [2.79, 7.73, 1.17], "Si110": [4.08, 7.78, 5.33], "Si111": [5.81, 0.81, 1.54], "Mg112": [0.2, 1.76, 3.68]}}, "gap_in_hse06_ev": 4.44, "gap_in_r2scan_ev": 3.48, "levels": [{"charges": "0/−1", "above_valence_edge_in_hse06_ev": 0.38, "below_conduction_edge_in_hse06_ev": 4.05, "above_valence_edge_in_r2scan_ev": 0.12, "notes_on_hse06": ["Here a carrier lies mainly on the film's atoms beyond the defect's first neighbours at charge 0, in a trap that the film has anyway or that the defect made."]}, {"charges": "−1/−2", "above_valence_edge_in_hse06_ev": 0.92, "below_conduction_edge_in_hse06_ev": 3.51, "above_valence_edge_in_r2scan_ev": 0.53, "notes_on_hse06": ["Here the spin changes on the atoms beside the Mg, and hardly on the Mg itself."]}], "vertical_levels": [{"from_charge": "−1", "to_charge": "−2", "above_valence_edge_in_hse06_ev": 1.73, "below_conduction_edge_in_hse06_ev": 2.71}], "states_in_hse06": [{"charge": "0", "unpaired_electrons": 0, "carriers": "some trapped elsewhere in the film", "lowest_of_the_charges_tried_at_fermi_levels": "below 0.38 eV", "formation_energy_in_r2scan_ev": 2.81, "bonds_of_the_added_Mg": "N at 1.96, N at 2.00, N at 2.07, N at 2.12 Å", "new_bonds_between_anions": ["N8–N14 at 1.54 Å"], "trapped_pairs": [{"what": "two holes, in a new bond", "mainly_on": [{"atom": "N8", "from_the_added_atom_angstrom": 6.3, "bonds": "N at 1.54, Si at 1.76, Si at 1.86, Si at 1.87 Å"}, {"atom": "N14", "from_the_added_atom_angstrom": 7.3, "bonds": "N at 1.54, Si at 1.68, Si at 1.82 Å"}]}], "other_minima": [{"uncorrected_energy_over_this_in_hse06_ev": 0.14, "unpaired_electrons": 2}], "unpaired_electrons_tried_in_either_method": [0, 2], "starts": {"HSE06": 4, "r²SCAN": 18}, "largest_force_ev_per_angstrom": 0.017, "relaxed_positions_of_atoms_that_moved_over_0.15_angstrom": {"N4": [6.28, 2.43, 1.65], "N7": [8.75, 1.67, 3.08], "N8": [3.45, 5.43, 10.19], "N14": [2.81, 6.51, 9.3], "N15": [5.79, 4.94, 0.17], "N21": [1.86, 2.61, 3.02], "N26": [9.0, 6.24, 7.59], "N27": [10.48, 2.27, 5.74], "N36": [4.04, 6.62, 1.57], "N40": [3.48, 3.83, 1.65], "N44": [0.7, 6.84, 7.8], "N54": [4.55, 2.78, 10.04], "N55": [8.96, 0.05, 6.18], "N64": [0.66, 10.46, 4.22], "Si71": [2.33, 7.29, 7.72], "Si74": [4.18, 5.09, 0.74], "Si86": [7.79, 2.89, 2.47], "Si91": [9.92, 7.7, 7.47], "Si93": [8.39, 10.21, 8.47], "Si96": [3.71, 4.05, 9.11], "Si99": [3.03, 1.92, 9.98], "Si102": [1.71, 6.06, 10.48]}}, {"charge": "−1", "unpaired_electrons": 1, "carriers": "on or beside the defect", "lowest_of_the_charges_tried_at_fermi_levels": "above 0.38 eV and below 0.92 eV", "formation_energy_in_r2scan_ev": 2.93, "correction_included_in_hse06_ev": 0.23, "bonds_of_the_added_Mg": "N at 2.01, N at 2.02, N at 2.05, N at 2.07 Å", "atoms_with_most_spin": [{"atom": "N21", "spin": 0.62, "from_the_added_atom_angstrom": 2.0, "bonds": "Si at 1.75, Si at 1.77, Mg at 2.02 Å"}, {"atom": "N40", "spin": 0.22, "from_the_added_atom_angstrom": 4.4, "bonds": "Si at 1.73, Si at 1.74, Si at 1.81 Å"}], "other_minima": [{"uncorrected_energy_over_this_in_hse06_ev": -0.17, "unpaired_electrons": 1, "carriers": "some trapped elsewhere in the film"}, {"uncorrected_energy_over_this_in_hse06_ev": 0.08, "unpaired_electrons": 1}], "unpaired_electrons_tried_in_either_method": [1], "starts": {"HSE06": 4, "r²SCAN": 8}, "largest_force_ev_per_angstrom": 0.031, "relaxed_positions_of_atoms_that_moved_over_0.15_angstrom": {"N4": [6.31, 2.39, 1.67], "N7": [8.77, 1.66, 3.06], "N21": [1.85, 2.58, 2.95], "N27": [10.47, 2.33, 5.74], "N40": [3.67, 3.71, 1.94], "N64": [0.71, 10.49, 4.18], "Si68": [2.59, 4.14, 3.21], "Si86": [7.8, 2.87, 2.47], "Si104": [3.04, 2.02, 1.75], "Mg112": [0.1, 1.81, 3.57]}}, {"charge": "−2", "unpaired_electrons": 0, "lowest_of_the_charges_tried_at_fermi_levels": "above 0.92 eV", "formation_energy_in_r2scan_ev": 3.46, "correction_included_in_hse06_ev": 0.87, "bonds_of_the_added_Mg": "N at 1.94, N at 2.02, N at 2.08, N at 2.09 Å", "unpaired_electrons_tried_in_either_method": [0], "starts": {"HSE06": 1, "r²SCAN": 6}, "largest_force_ev_per_angstrom": 0.021, "relaxed_positions_of_atoms_that_moved_over_0.15_angstrom": {"N4": [6.33, 2.38, 1.66], "N7": [8.78, 1.66, 3.08], "N21": [1.83, 2.59, 2.99], "N27": [10.47, 2.31, 5.76], "N40": [3.72, 3.71, 1.97], "N64": [0.69, 10.46, 4.18], "Si86": [7.82, 2.87, 2.46]}}]}